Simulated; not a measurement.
{"formula": "Fe4Co3", "space_group": "R-3m", "property": "orbital make-up of the electronic states", "method": {"name": "r²SCAN, with Löwdin's projections of the states", "program": "our DFT code", "known_error": "In our tests on 61 crystals, our DFT code and VASP agreed within 0.05 eV on a centre and 1 point on a share nine times in ten, but another choice of orbitals often changes a share by 10 to 60% of itself, and typically moves a centre by 0.1 eV, or by 0.3 for an early metal's d and 0.7 for a metal's p."}, "notes": ["Our DFT code projects the states on free atoms' orbitals, made orthogonal by Löwdin's method, and our own script averages over energy, so counts and shares are approximate.", "A shell's centre is the mean energy of the middle 80% of its filled states, over all its element's atoms, and its marks are the means around their 10% and 90% points. Its count includes its share of the bonds, so a formally empty shell has one too.", "Energies are from the Fermi level, and states are counted down to −12 eV. A shell may have gaps between its marks, so its centre is a mean and needn't be a level. Weight in a distant band can pull a mark far out, and the centre too.", "Densities of states are of both spins, and are converged to about 5%, except beside narrow peaks and in dips. Those at the Fermi level are averaged over about 0.1 eV, so beside a steep edge they take in its tail.", "The rest of the states lies in shells that aren't named, such as most elements' outer s, or in no orbital, as between the atoms. Most metals' empty p shells aren't projected on, so their neighbours' counts and shares take in part of that weight.", "The remaining notes are on the crystal's structure and ground state.", "r²SCAN puts the magnetic metals Cr, Fe and Co too low in energy beside many of their compounds, so one that has been made can seem unstable, most of all where that element is among its competing phases.", "r²SCAN can give a metal moments that are too large, or that the real one lacks, and can choose the wrong order."], "caution": "The crystal's structure or ground state is in some doubt; see the notes after the results.", "structure": {"cell": {"a": 4.01, "c": 17.213}, "sites": [["Fe", "6c", 0, 0, 0.1411], ["Fe", "6c", 0, 0, 0.2861], ["Co", "3a", 0, 0, 0], ["Co", "6c", 0, 0, 0.4281]], "relaxed_in": "r²SCAN", "starting_structure": "a calculated one from the Alexandria database"}, "values": {"filled_shells": {"Fe 3d": {"electrons_per_atom": 6.7, "centre_eV": -3.1, "lower_mark_eV": -5.2, "upper_mark_eV": -1.4}, "Co 3d": {"electrons_per_atom": 7.8, "centre_eV": -2.91, "lower_mark_eV": -5.0, "upper_mark_eV": -1.4}}, "states_at_the_fermi_level_per_eV_per_atom": 0.39, "mean_states_per_eV_per_atom_in_ranges_from_the_fermi_level": {"−1.5 to 0 eV": 0.63, "−0.3 to 0 eV": 0.37, "0 to 0.3 eV": 0.42, "0 to 1.5 eV": 0.88}, "shares_at_the_fermi_level_percent": {"Fe 3d": 48, "Co 3d": 28, "the rest": 23}, "states_at_the_fermi_level_per_eV_per_atom_of_its_element": {"Fe 3d": 0.33, "Co 3d": 0.26}}, "ground_state": {"method": "r²SCAN", "program": "our DFT code", "energy_above_hull_meV_per_atom": 26, "magnetic_order": "ferromagnetic"}, "notes_on_the_results": {"notes": ["Within 1.5 eV of the Fermi level the density of states, per eV and atom and averaged over about 0.1 eV, is highest (1.91) at the lower end of that range. Within 1.5 eV of the Fermi level it is lowest (0.25) at −0.60 eV.", "The remaining notes are on the crystal's structure and ground state.", "Another structure of this formula, one from Alexandria in space group I4/mmm, lies 20 meV per atom below the crystal."]}, "run_times": {"this_property": ["Our DFT code, r²SCAN single point with density of states (7 atoms, 10×10×10 k-mesh, 19×19×19 k-mesh for the density of states, spin-polarised): 48 s on 16 vCPUs (AMD EPYC)."]}}